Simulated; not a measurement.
{"formula": "Ca2TiO4", "space_group": "Pnma", "property": "Seebeck coefficient against doping and temperature", "of": {"carriers": "holes"}, "method": {"name": "Boltzmann equation at a constant relaxation time, on r²SCAN's bands with spin–orbit coupling", "program": "The DFT code and BoltzTraP2 26.3.1", "known_error": "In our only tests with gaps over 1 eV in r²SCAN, on three oxides and TiCoSb, whose gaps reach 2.2 eV, it fell short of all 14 measured coefficients, typically by a third. Our checks add no k-points between the lines that a note describes, so a value can occasionally be off by several times what they show, above all where many bands cross near an edge, as in a supercell."}, "notes": ["Each mass is that of one parabolic band with as many holes and the same conductivity or Seebeck coefficient.", "While one sign of carrier conducts, the coefficient depends on how the relaxation time changes with energy, and not on its length. The second set of values has scattering in proportion to the density of states, which in doped crystals missed measurements by more, nearly always falling short, and sometimes had the wrong sign.", "Doping only moves the Fermi level in the static crystal's bands, which is crude at 10²¹ per cm³. Phonon drag and polarons are left out, and whether the crystal can be so doped or so heated isn't calculated.", "The remaining notes are on the crystal's structure and ground state.", "In a wide-gap oxide of Ti, V, Nb, Ta, Mo or W, the gap in r²SCAN is typically 0 to 15% below the measured edge of absorption, by our tests."], "caution": "Some of these results are doubtful; see the notes after them.", "values": {"net_doping_per_cm3": [1e+18, 1e+19, 1e+20, 1e+21], "seebeck_coefficient_microvolt_per_K": {"300 K": [688, 490, 292, 99], "600 K": [751, 553, 355, 160], "900 K": [802, 603, 405, 211]}, "seebeck_coefficient_with_scattering_by_density_of_states_microvolt_per_K": {"300 K": [668, 469, 271, 73], "600 K": [719, 521, 322, 122], "900 K": [760, 562, 363, 165]}, "seebeck_coefficient_by_axis_microvolt_per_K": {"a": {"300 K": [null, null, null, null], "600 K": [null, null, null, null], "900 K": [null, null, null, null]}, "b": {"300 K": [690, 491, 293, 100], "600 K": [748, 550, 352, 155], "900 K": [790, 591, 393, 196]}, "c": {"300 K": [688, 490, 291, 97], "600 K": [752, 554, 356, 163], "900 K": [817, 619, 422, 232]}}, "conductivity_over_relaxation_time_1e18_per_ohm_m_s": {"300 K": [0.0079, 0.078, 0.77, 6.6], "600 K": [0.0054, 0.054, 0.53, 4.6], "900 K": [0.0037, 0.037, 0.36, 3.3]}, "conductivity_over_relaxation_time_by_axis_1e18_per_ohm_m_s": {"a": {"300 K": [null, null, null, null], "600 K": [null, null, null, null], "900 K": [null, null, null, null]}, "b": {"300 K": [0.016, 0.16, 1.6, 14], "600 K": [0.011, 0.11, 1.1, 9.4], "900 K": [0.0073, 0.073, 0.72, 6.4]}, "c": {"300 K": [0.0066, 0.066, 0.65, 5.5], "600 K": [0.0045, 0.045, 0.44, 3.8], "900 K": [0.0032, 0.032, 0.31, 2.8]}}, "fermi_level_below_the_valence_band_top_eV": {"300 K": [-0.15, -0.09, -0.03, 0.05], "600 K": [-0.36, -0.24, -0.12, 0.02], "900 K": [-0.59, -0.41, -0.23, -0.04]}, "conductivity_mass_in_electron_masses": {"300 K": [3.6, 3.6, 3.6, 4.3], "600 K": [5.2, 5.2, 5.3, 6.1], "900 K": [7.6, 7.7, 7.7, 8.7]}, "seebeck_mass_in_electron_masses": {"300 K": [4.5, 4.5, 4.4, 3.6], "600 K": [3.7, 3.7, 3.6, 3.4], "900 K": [3.6, 3.6, 3.6, 3.5]}, "highest_power_factor_over_relaxation_time_1e10_W_per_m_K2_s": {"300 K": 8.9, "600 K": 12, "900 K": 15}, "doping_at_that_power_factor_per_cm3": {"300 K": 4e+20, "600 K": 7e+20, "900 K": 1e+21}, "seebeck_coefficient_at_that_power_factor_microvolt_per_K": {"300 K": 180, "600 K": 188, "900 K": 211}, "gap_of_these_bands_eV": 4.76}, "structure": {"cell": {"a": 11.356, "b": 6.754, "c": 5.39}, "sites": [["Ca", "4a", 0, 0, 0], ["Ca", "4c", 0.2223, 0.25, 0.4929], ["Ti", "4c", 0.4038, 0.25, 0.9351], ["O", "4c", 0.0479, 0.25, 0.7152], ["O", "4c", 0.4071, 0.25, 0.2755], ["O", "8d", 0.1633, 0.5397, 0.2802]], "relaxed_in": "r²SCAN", "starting_structure": "a guess, made by putting other elements into another crystal's structure, and relaxing or resizing it with learned potentials"}, "ground_state": {"method": "r²SCAN", "program": "dft", "energy_above_hull_meV_per_atom": 0, "magnetic_order": "none"}, "notes_on_the_results": {"notes": ["The bands have a gap of 4.76 eV, against a gap of 4.76 eV without spin–orbit coupling.", "Within 0.3 eV of their top, the valence bands have maxima at the zone-boundary point k = (0.5, 0, 0.5) (one valley, shared by 2 bands), at the zone-boundary point k = (0, 0, 0.5) (one valley, shared by 2 bands, 0.22 eV lower), at the zone-boundary point k = (0.5, 0.5, 0) (one valley, shared by 2 bands, 0.25 eV lower), at a point near k = (0.33, 0, 0) (one valley, 0.26 eV lower) and further off at other points. Here k is in the reciprocal axes of the conventional cell. Valleys with a barrier of under 15 meV between them count as one. Where two bands cross, the interpolation can make the crossing look like a valley.", "The sums count the calculated bands' states within 1.2 eV of the band edges, with BoltzTraP2's limit on the Fermi function's argument (fd._FD_XMAX) set to 60. For the second set, our script finds the mean squared velocity at each energy in bins of 0.005 meV, on up to eight randomly shifted k-meshes.", "BoltzTraP2 interpolated the bands from 189 k-points that symmetry leaves distinct, and misses further points near the edges by about 1 meV. The crystal's lattice planes lie up to 11.4 Å apart, so each k-point near a band edge was put on a line of 12 across the zone, at right angles to those planes. As a check, the sums were repeated with lines of half as many, and with a Fourier series that is smoother from one line to the next, each time with other random shifts. That changes the given tables of Seebeck coefficients and conductivities by 2% or less, with a coefficient's size taken as at least 86 μV/K and at most 500. Any that it changes by over 5%, or doesn't give, is null, as is an axis's coefficient wherever its conductivity is. So is any mass or power factor that rests on one, or itself changes by over 10%, or whose best doping isn't settled.", "The values without an axis are for grains of all orientations side by side. It can conduct under 5% as well along a as it does at best, so the coefficient there is of little use.", "The highest power factor is sought among the dopings of 10¹⁷ to 10²¹ per cm³ that give the coefficient the carriers' own sign, and leave the Fermi level within 0.5 eV of the gap. At 900 K it is still rising at one of those limits."]}, "run_times": {"this_property": ["r²SCAN+SOC single point with band energies, 2 runs (28 atoms, 24 k-points): 37 s (bands at 28 k-points) and 97 s (bands at 89 k-points) on 16 vCPUs (AMD EPYC).", "r²SCAN+SOC single point with band energies (28 atoms, 24 k-points, bands at 118 k-points): 4.5 min on 16 vCPUs (Intel Xeon).", "BoltzTraP2, band interpolation and Boltzmann transport, 3 runs (28 atoms, 34 bands): from 27 s (100 irreducible k-points) to 34 s (189 irreducible k-points) on 4 vCPUs (AMD EPYC), summing to 88 s.", "BoltzTraP2, band interpolation and search for valleys (28 atoms, 34 bands, 77 irreducible k-points): 2 s on 4 vCPUs (Intel Xeon).", "Together these used 1.9 vCPU-hours."]}}